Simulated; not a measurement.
{"formula": "YMgPd4Ga2", "space_group": "R-3m", "property": "relaxed structure and formation energy", "method": {"name": "r²SCAN", "program": "dft", "known_error": "On alloys and other crystals with few anions or none in our tests, it missed measured formation enthalpies by 0.05 eV per atom and volumes by 1.5% on average. Its competing phases and elements may have used any of our builds. Put on one zero, their energies agreed within 0.13 meV per atom in nine of ten, but about one magnetic run in fifty ended in another state."}, "notes": ["A learned potential took the relaxation's first steps, and DFT finished it. No distortion of lower symmetry was looked for, except any that an order of spins or orbitals brings, so the crystal may be unstable against one.", "The hull is built from a list of measured and predicted phases of these elements, in the same method. Most of those were relaxed by a learned potential and then loosely by DFT, which in a few left the potential's cell as it was.", "In our tests the cohesive energies of 22 transition metals missed by 0.4 eV per atom on average, and a compound carries its elements' errors in proportion.", "The states at the Fermi level are averaged over about 0.1 eV.", "A label such as Pd1 counts that element's sites, in the structure's order.", "The formation energy is relative to hcp Y (ferromagnetic in r²SCAN, unlike the real metal; the moments lower that metal by about 40 meV per Y atom), hcp Mg, fcc Pd (ferromagnetic in r²SCAN, unlike the real metal; the moments lower that metal by about 10 meV per Pd atom) and α-Ga.", "Our list of phases has no other structure of this formula, so none was compared."], "structure": {"cell": {"a": 4.384, "c": 24.097}, "sites": [["Y", "3a", 0, 0, 0], ["Mg", "3b", 0, 0, 0.5], ["Pd", "6c", 0, 0, 0.1273], ["Pd", "6c", 0, 0, 0.395], ["Ga", "6c", 0, 0, 0.2435]], "relaxed_in": "r²SCAN", "before_relaxation": {"source": "a calculated one from the Alexandria database", "space_group": "R-3m", "cell": {"a": 4.428, "c": 24.235}, "sites": [["Y", "3a", 0, 0, 0], ["Mg", "3b", 0, 0, 0.5], ["Pd", "6c", 0, 0, 0.1264], ["Pd", "6c", 0, 0, 0.394], ["Ga", "6c", 0, 0, 0.2441]]}}, "values": {"formation_energy_eV_per_atom": -0.761, "energy_above_hull_meV_per_atom": 59, "cohesive_energy_eV_per_atom": 4.25, "band_gap_eV": 0.0, "states_at_fermi_level_per_eV_per_atom": 0.38, "unenhanced_sommerfeld_coefficient_mJ_per_K2_per_mol_of_atoms": 0.89, "density_g_per_cm3": 8.43, "volume_Å3_per_atom": 16.71, "magnetic_order": "none", "dimensions_of_bonding": 3, "is_polar": false, "nearest_neighbours_Å": {"Mg–Pd": 2.53, "Pd–Ga": 2.62, "Y–Pd": 2.94}, "neighbours": {"Y": "8 Pd (6 at 2.94 and 2 at 3.07 Å) and 6 Ga at 3.33 Å", "Mg": "8 Pd (2 at 2.53 and 6 at 2.70 Å) [cube]", "Pd1": "4 Ga (3 at 2.69 and 1 at 2.80 Å), 3 Mg at 2.70 Å, 6 Pd (3 at 2.98 and 3 at 3.16 Å) and 1 Y at 3.07 Å", "Pd2": "1 Mg at 2.53 Å, 3 Ga at 2.62 Å, 3 Y at 2.94 Å and 3 Pd at 2.98 Å", "Ga": "7 Pd (3 at 2.62, 3 at 2.69 and 1 at 2.80 Å), 3 Mg at 3.14 Å and 3 Y at 3.33 Å"}, "lowest_mixture_of_other_formulas": [{"formula": "YPd3Ga2", "space_group": "P6_3/mmc", "share_of_atoms": 0.6, "formation_energy_eV_per_atom": -0.853, "structure_is_from": "Alexandria"}, {"formula": "Mg5Pd6Ga", "space_group": "Immm", "share_of_atoms": 0.3, "formation_energy_eV_per_atom": -0.721, "structure_is_from": "Alexandria"}, {"formula": "YPd2Ga", "space_group": "Pnma", "share_of_atoms": 0.1, "formation_energy_eV_per_atom": -0.921, "structure_is_from": "the Materials Project"}], "energy_above_that_mixture_meV_per_atom": 59}, "notes_on_the_results": {"notes": ["No lower state came from starting with parallel spins."]}, "run_times": {"relaxation_and_ground_state": ["The learned potential PET-MAD, first guess at the structure, which DFT may not use (8 atoms): 15 s on 4 vCPUs (Intel Xeon).", "r²SCAN single point, 5 runs (8 atoms): from 9 s (81 k-points, spin-polarised) to 15 s (722 k-points) on 4 vCPUs (AMD EPYC), summing to 59 s.", "r²SCAN relaxation, 2 runs (8 atoms, 6 steps): 9 s (338 k-points) and 16 s (722 k-points) on 16 vCPUs (AMD EPYC).", "r²SCAN single point with band energies (8 atoms, 392 k-points, bands at 180 k-points): 13 s on 16 vCPUs (AMD EPYC).", "Together these used 15 vCPU-minutes."]}}